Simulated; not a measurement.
{"formula": "Sr6Te5Se", "space_group": "C2/m", "property": "refractive index and optical absorption", "method": {"name": "r²SCAN+rVV10 by independent particles, moved to HSE06's gap, without excitons, local fields, phonons or spin–orbit coupling", "program": "dft", "known_error": "In our tests on 54 crystals with direct gaps over 1.2 eV, it missed the refractive index measured below the gap by 3% on average, while Abbe numbers were about a quarter too high, and absorption near the edge was often only half the measured."}, "notes": ["If p, d or f levels of Te form a band edge, spin–orbit coupling mixes them, which can brighten a weak or forbidden transition, though not one that parity forbids.", "The onsets share the error of HSE06's gap. In our tests on 150 semiconductors to which it gave 1 to 4 eV, HSE06 missed the measured gap by 0.3 eV on average, and was up to about 1 eV too narrow in ionic ones.", "Coordinates of k are in the reciprocal axes of the conventional cell.", "The remaining notes are on the crystal's structure and ground state.", "The gap in r²SCAN+rVV10 is typically 20 to 30% too narrow, by our tests.", "With spin–orbit coupling a gap in r²SCAN+rVV10 is usually too narrow, so it needn't be nearer the real one than the gap without."], "caution": "Some of these results are doubtful; see the notes after them.", "structure": {"cell": {"a": 8.083, "b": 13.996, "c": 8.078, "beta": 109.49}, "sites": [["Sr", "4i", 0.259, 0, 0.7451], ["Sr", "8j", 0.2429, 0.3385, 0.7443], ["Te", "2a", 0, 0, 0], ["Te", "4g", 0, 0.3309, 0], ["Te", "4h", 0, 0.1664, 0.5], ["Se", "2d", 0, 0.5, 0.5]], "relaxed_in": "r²SCAN+rVV10", "starting_structure": "a calculated one from the Alexandria database"}, "values": {"refractive_index_at_long_wavelengths": 2.31, "electronic_permittivity": 5.32, "refractive_index_at_589_nm": 2.46, "birefringence_at_long_wavelengths": 0.001, "birefringence_at_589_nm": 0.001, "abbe_number": null, "onset_of_direct_absorption_at_1_per_μm_eV": 3.2, "onset_above_band_gap_eV": 0.71, "onset_of_direct_absorption_at_10_per_μm_eV": 3.37, "direct_absorption_at_589_nm_per_μm": 0, "efficiency_of_an_ideal_solar_cell_0.5_μm_thick_by_direct_absorption_percent": 2.2}, "ground_state": {"method": "r²SCAN+rVV10", "program": "dft", "energy_above_hull_meV_per_atom": 11, "magnetic_order": "none"}, "notes_on_the_results": {"notes": ["Every transition is moved up by 0.40 eV, which makes the least direct gap 3.07 eV, as in HSE06. The band gap in HSE06 is 2.49 eV, and without phonons nothing is absorbed between the two.", "The transition across r²SCAN+rVV10's least direct gap, at a point near k = (0, 0.82, 0), is forbidden or nearly so: its Kane energy 2|p|²/m is under 0.01 eV. The first transition at that point whose mean Kane energy is 1 eV or more lies 0.29 eV higher.", "The polarisations' onsets lie close together: their spread, from where one reaches 1 per μm to where all do, is 0.05 eV.", "Up to 10 eV, the mean ε₂, smoothed by 0.1 eV, has a peak of 8.9 at 6.0 eV.", "The mean index rises by 0.1421 from 656 to 486 nm, for an Abbe number of 10.3, which doesn't count, since with phonons the crystal would absorb some of that light across its indirect gap.", "Sunlight (AM1.5G) offers 6.3 mA/cm² above the band gap of 2.49 eV, of which a film 500 nm thick on a mirror, with no reflection at its front, absorbs 1.1 by direct transitions. With only the radiative loss of a perfect absorber with that gap, a film's efficiency would be 2.2%. With so indirect a gap a real film also absorbs with a phonon's help, as silicon does, and could be far more efficient.", "Spin–orbit coupling, which is left out, narrows the least direct gap by 0.20 eV, and may move the onsets by as much."]}, "run_times": {"this_property": ["HSE06 single point with band energies, 2 runs (12 atoms, 3×3×3 k-mesh): 19 s (bands at 1 k-point) and 27 s (bands at 5 k-points) on 16 vCPUs (AMD EPYC).", "r²SCAN+rVV10 single point with independent-particle optics (12 atoms, 36 k-points, 182 bands, k·p interpolation between the k-points): 2.4 min on 4 vCPUs (AMD EPYC).", "r²SCAN+rVV10 single point with independent-particle optics (12 atoms, 36 k-points, 1 k-point for the optics, 60 empty bands): 46 s on 4 vCPUs (AMD EPYC).", "Together these used 25 vCPU-minutes."]}}